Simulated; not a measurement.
{"formula": "Cs2ZnP2Se6", "space_group": "P-1", "property": "effective masses", "method": {"name": "r²SCAN+rVV10 without spin–orbit coupling or phonons, as the bare bands' conductivity masses, averaged over each edge's carriers at 300 K", "program": "The DFT code and BoltzTraP2 26.3.1", "known_error": "We have no test on bands as narrow as its holes', whose masses depend strongly on the functional, and whose real carriers often hop as small polarons, while in our tests the electrons' masses of 12 semiconductors were 8% off HSE06's."}, "notes": ["A carrier's mass is the harmonic mean over directions.", "The distance to the next band is the least at one k-point, among the states within 0.1 eV of the edge.", "Coordinates of k are in the reciprocal axes of the conventional cell.", "The remaining notes are on the crystal's structure and ground state.", "The gap in r²SCAN+rVV10 is typically 20 to 30% too narrow, by our tests."], "values": {"electron_mass_mₑ": 0.78, "electron_masses_by_direction_mₑ": {"at 29° from the normal to the ac plane": 0.51, "at 31° from the normal to the bc plane": 0.84, "at 8° from [11−1]": 1.5}, "electron_density_of_states_mass_mₑ": 0.92, "effective_density_of_conduction_states_at_300_K_per_cm3": 2.2e+19, "conduction_bottom_at": "Γ", "distance_to_the_next_conduction_band_eV": 0.19, "hole_mass_mₑ": 3.8, "hole_masses_by_direction_mₑ": {"at 22° from [1−1−1]": 3.0, "at 13° from [01−1]": 3.3, "at 18° from the normal to the bc plane": 6.4}, "hole_density_of_states_mass_mₑ": 4.6, "effective_density_of_valence_states_at_300_K_per_cm3": 2.4e+20, "valence_top_at": "zone-boundary point k = (0.5, 0, 0)", "distance_to_the_next_valence_band_eV": 0.0}, "structure": {"cell": {"a": 7.676, "b": 7.634, "c": 12.689, "alpha": 104.26, "beta": 96.4, "gamma": 109.75}, "sites": [["Cs", "2i", 0.0971, 0.2593, 0.3997], ["Cs", "2i", 0.198, 0.4035, 0.1079], ["Zn", "2i", 0.452, 0.0329, 0.7513], ["P", "2i", 0.3474, 0.8918, 0.9712], ["P", "2i", 0.412, 0.8374, 0.4626], ["Se", "2i", 0.1338, 0.7767, 0.3711], ["Se", "2i", 0.2205, 0.0348, 0.8705], ["Se", "2i", 0.2432, 0.9041, 0.1278], ["Se", "2i", 0.3214, 0.6066, 0.8773], ["Se", "2i", 0.4083, 0.7245, 0.6075], ["Se", "2i", 0.4148, 0.2594, 0.6493]], "relaxed_in": "r²SCAN+rVV10", "starting_structure": "a calculated one from the Materials Cloud three-dimensional crystals database, as copied in the data set Massive Atomic Diversity"}, "ground_state": {"method": "r²SCAN+rVV10", "program": "dft", "energy_above_hull_meV_per_atom": 0, "magnetic_order": "none"}, "run_times": {"this_property": ["r²SCAN+rVV10 single point with band energies, 5 runs (22 atoms, 18 k-points): from 23 s (bands at 46 k-points) to 89 s (bands at 320 k-points) on 16 vCPUs (AMD EPYC), summing to 4.6 min.", "BoltzTraP2, band interpolation and Boltzmann transport (22 atoms, 8 bands, 565 irreducible k-points): 7 s on 4 vCPUs (Intel Xeon).", "Together these used 75 vCPU-minutes."]}}